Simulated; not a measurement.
{"formula": "RbMgAlS3", "space_group": "Cmcm", "property": "band gap", "method": {"name": "HSE06, without phonons or spin–orbit coupling, but for the values that name the coupling", "program": "dft", "known_error": "In our tests on crystals other than halides to which it gave 4 to 6 eV, HSE06 missed 14 measured band gaps by 0.4 eV on average, nearly always too narrow, and 28 edges of absorption by as much, either way."}, "notes": ["Coordinates of k are in the reciprocal axes of the conventional cell."], "values": {"band_gap_eV": 4.07, "gap_type": "direct", "valence_top_at": "zone-boundary point k = (0, 1, 0)", "conduction_bottom_at": "zone-boundary point k = (0, 1, 0)", "least_direct_gap_eV": 4.07, "band_gap_with_spin_orbit_eV": 4.07}, "structure": {"cell": {"a": 3.772, "b": 14.958, "c": 10.322}, "sites": [["Rb", "4c", 0, 0.2576, 0.25], ["Mg", "4a", 0, 0, 0], ["Al", "4c", 0, 0.5363, 0.25], ["S", "4c", 0, 0.9446, 0.25], ["S", "8f", 0, 0.389, 0.5661]], "relaxed_in": "r²SCAN", "starting_structure": "a calculated one from the Alexandria database"}, "ground_state": {"method": "r²SCAN", "program": "dft", "energy_above_hull_meV_per_atom": 45, "band_gap_eV": 3.55, "magnetic_order": "none"}, "notes_on_the_results": {"notes": ["Spin–orbit coupling doesn't change the gap in r²SCAN on this structure, and so is taken not to change HSE06's."]}, "run_times": {"this_property": ["HSE06 single point with band energies (12 atoms, 20 k-points, bands at 4 k-points): 14 s on 16 vCPUs (Intel Xeon).", "r²SCAN+SOC single point with band energies (12 atoms, 48 k-points, with a search for the band edges over many further k-points): 13 s on 16 vCPUs (Intel Xeon).", "Together these used 7.2 vCPU-minutes.", "Of these, the runs added for a study of the band edges with spin–orbit coupling (methods run: r²SCAN+SOC) used 3.5 vCPU-minutes.", "A calculation may also rest on runs that weren't added for it."]}}